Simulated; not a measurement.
{"formula": "Cs3Ca2USe6", "space_group": "C2/m", "property": "orbital make-up of the electronic states", "method": {"name": "r²SCAN+rVV10, with Löwdin's projections of the states", "program": "our DFT code", "known_error": "In our tests on 61 crystals, our DFT code and VASP agreed within 0.05 eV on a centre and 1 point on a share nine times in ten, but another choice of orbitals often changes a share by 10 to 60% of itself, and typically moves a centre by 0.1 eV, or by 0.3 for an early metal's d and 0.7 for a metal's p."}, "notes": ["Our DFT code projects the states on free atoms' orbitals, made orthogonal by Löwdin's method, and our own script averages over energy, so counts and shares are approximate.", "A shell's centre is the mean energy of the middle 80% of its filled states, over all its element's atoms, and its marks are the means around their 10% and 90% points. Its count includes its share of the bonds, so a formally empty shell has one too.", "Energies are from the valence-band top, and states are counted down to −12 eV, or −17 for Cs 5p, U 6d and Se 4p. A shell may have gaps between its marks, so its centre is a mean and needn't be a level. Weight in a distant band can pull a mark far out, and the centre too.", "In reality the 5f states of U are much changed by spin–orbit coupling and by correlation, which are left out, so their figures are only a rough guide.", "The shares of the highest filled and the lowest empty state are means over any states that are degenerate with them. Those within 0.3 eV can differ, since a flatter band nearby can outweigh that state.", "The rest of the states lies in shells that aren't named, such as most elements' outer s, or in no orbital, as between the atoms. Most metals' empty p shells aren't projected on, so their neighbours' counts and shares take in part of that weight.", "The empty d shell of Ca is projected on for the shares, and not for the counts.", "The empty d shell of Cs isn't projected on, so the other atoms' shares take in part of that weight.", "The d shells of Ca and U are wide enough to take in part of the neighbours' states, so their weight in the filled states can be too high.", "These states are calculated without spin–orbit coupling, which would split Cs 5p and Se 4p.", "The remaining notes are on the crystal's structure and ground state.", "A partly filled 5f shell has several states in r²SCAN, and a calculation can end in one that is up to 0.1 eV per atom above the lowest, with another gap and another ranking of the magnetic orders.", "The ground state's moments on uranium are the spins alone, without the orbital moments that spin–orbit coupling brings. The real moments on uranium, and their order, may be quite different, or they may vanish.", "r²SCAN puts the filled 5f levels of uranium too high and the empty ones too low, so the real gap may be much wider than r²SCAN's.", "With spin–orbit coupling a gap in r²SCAN+rVV10 is usually too narrow, so it needn't be nearer the real one than the gap without.", "r²SCAN+rVV10 can choose the wrong magnetic order, or give one to a crystal that really has none."], "caution": "The crystal's structure or ground state is in some doubt; see the notes after the results.", "values": {"filled_shells": {"Cs 5p": {"electrons_per_atom": 6.0, "centre_eV": -8.24, "lower_mark_eV": -8.7, "upper_mark_eV": -8.0}, "U 6d": {"electrons_per_atom": 2.6, "centre_eV": null, "lower_mark_eV": null, "upper_mark_eV": -1.5}, "U 5f": {"electrons_per_atom": 2.8, "centre_eV": -0.55, "lower_mark_eV": -1.3, "upper_mark_eV": 0.0}, "Se 4p": {"electrons_per_atom": 5.0, "centre_eV": -1.32, "lower_mark_eV": -2.4, "upper_mark_eV": -0.5}}, "shares_within_0.3_eV_of_the_valence_band_top_percent": {"U 5f": 93, "Se 4p": 6}, "shares_within_0.3_eV_of_the_conduction_band_bottom_percent": {"U 5f": 67, "Se 4p": 25, "Ca 3d": 3, "the rest": 6}, "shares_of_the_highest_filled_state_percent": {"U 5f": 99, "Se 4p": 1}, "shares_of_the_lowest_empty_state_percent": {"U 5f": 72, "Se 4p": 18, "Ca 3d": 4, "the rest": 6}}, "structure": {"cell": {"a": 7.398, "b": 12.795, "c": 8.629, "beta": 106.45}, "sites": [["Cs", "2a", 0, 0, 0], ["Cs", "4g", 0, 0.325, 0], ["Ca", "4h", 0, 0.1659, 0.5], ["U", "2d", 0, 0.5, 0.5], ["Se", "4i", 0.2518, 0, 0.69], ["Se", "8j", 0.2181, 0.3438, 0.6856]], "relaxed_in": "r²SCAN+rVV10", "starting_structure": "a calculated one from the Alexandria database"}, "ground_state": {"method": "r²SCAN+rVV10", "program": "our DFT code", "energy_above_hull_meV_per_atom": 0, "magnetic_order": "antiferromagnetic"}, "notes_on_the_results": {"notes": ["Part of U 6d lies far down, among the s bands, which pull its lower mark down to −11.6 eV, and can pull its centre too, which comes out at −3.45 eV, so neither is given as a value.", "The highest energy at which Cs 5p holds most of the states is −7.90 eV, and the next band begins 5.00 eV above that.", "The remaining notes are on the crystal's structure and ground state.", "The spins lie 7.4 Å or more apart and hardly couple, so they would be paramagnetic at all but the lowest temperatures.", "The ground state's band edges weren't searched for again with spin–orbit coupling, so its gap with that may be too wide."]}, "run_times": {"this_property": ["Our DFT code, r²SCAN+rVV10 single point with density of states, 2 runs (24 atoms, 36 k-points, 280-point k-mesh for the density of states, spin-polarised): 3.9 to 8.1 min each on 16 vCPUs.", "Of these, the runs added for the analysis of the shells (methods run: r²SCAN+rVV10) used 62 vCPU-minutes.", "Of these, the runs added for the analysis of the band edges (methods run: r²SCAN+rVV10) used 2.2 vCPU-hours.", "A calculation may also rest on runs that weren't added for it."]}}